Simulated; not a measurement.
{"formula": "Ca6MgAl", "space_group": "I4/mmm", "property": "surface energy and work function", "of": {"face": "(1 0 1)", "terminations": ["Ca, with Mg at 0.52 Å beneath it as cut", "Ca, with Ca at 0.79 Å and Al at 1.31 Å beneath it as cut"]}, "method": {"name": "r²SCAN on a slab", "program": "dft", "known_error": "In our r²SCAN tests, work functions were 0.2 eV too low on average and up to 0.7 (37 faces of 16 crystals), and five elements' mean surface energies within 21% of measurement; compounds' are untested."}, "notes": ["The surface stress is rough: in our test on one face of a metal, it went from 0.8 to 1.9 N/m with the mesh and the thickness.", "The cut breaks 22.1 Ca–Ca (3.84 to 3.98 Å), 3.7 Ca–Al (3.32 Å) and 3.7 Ca–Mg (3.32 Å) bonds per nm², for the two new faces together.", "The slab's two sides differ, so its energy and stress are their means, and any pair of numbers is in the order of the terminations.", "The slab is bare and stoichiometric. A learned potential (PET-OMat) chose its cut and starting positions, from which r²SCAN relaxed it, with its middle held. A reconstruction may have been missed, and no other thickness was tried."], "values": {"mean_surface_energy_J_per_m2": 0.64, "work_function_eV": [2.98, 2.86], "mean_tensile_surface_stress_averaged_over_directions_N_per_m": 0.5, "outer_atoms_move_out_from_slab_middle_A": [{"Ca": -0.07}, {"Ca": 0.01}]}, "structure": {"cell": {"a": 5.429, "c": 19.225}, "sites": [["Ca", "4e", 0, 0, 0.2492], ["Ca", "8g", 0, 0.5, 0.0992], ["Mg", "2a", 0, 0, 0], ["Al", "2b", 0, 0, 0.5]], "relaxed_in": "r²SCAN", "starting_structure": "a calculated one from the Alexandria database", "slab": {"atoms": 24, "thickness_A": 15.7, "surface_cell": {"a": 5.43, "b": 10.35, "gamma": 105.2}}}, "ground_state": {"method": "r²SCAN", "program": "dft", "energy_above_hull_meV_per_atom": 36, "magnetic_order": "none"}, "notes_on_the_results": {"notes": ["Another cut of this face gives 0.63 J/m², as the mean of its two sides.", "Another cut of this face gives 0.63 J/m²."]}, "run_times": {"this_property": ["The learned potential PET-OMat, first guess at the structure, which DFT may not use (8 atoms): 7 s on 4 vCPUs (AMD EPYC).", "The learned potential PET-OMat, screening and relaxations of candidate slabs, 3 runs (at most 112 atoms): from 37 s (1 face) to 4.8 min (14 faces) on 16 vCPUs (AMD EPYC), summing to 7.1 min.", "r²SCAN relaxation in a fixed cell, 6 runs (cell with vacuum): from 24 s (16 atoms, 49 k-points, 4 steps) to 5.8 min (48 atoms, 12 k-points, 12 steps) on 16 vCPUs, summing to 11 min.", "r²SCAN single point, 8 runs: from 12 s (16 atoms, 100 k-points, cell with vacuum) to 3.1 min (48 atoms, 25 k-points, cell with vacuum) on 16 vCPUs, summing to 11 min.", "r²SCAN single point, 3 runs (8 atoms): from 56 s (700 k-points) to 2.0 min (800 k-points) on 4 vCPUs (Intel Xeon), summing to 4.6 min.", "Together these used 8.1 vCPU-hours.", "These runs were for 6 cuts of its faces together."]}}